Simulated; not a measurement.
{"material": "amorphous SiO₂/largely crystalline HfO₂ with an oxide layer of 75% Lu and 25% P", "family": "dipole layers between amorphous silica and largely crystalline hafnia", "design": {"dopant": "Lu", "codopant": "P", "share": 25}, "added_cations_1e14_per_cm2": {"Lu": 5.44, "P": 1.81}, "method": "Learned potentials made this structure. NEP89 quenched the two films, and PET-MAD relaxed them, and then, with every mass set to 25 u, melted the middle of the stack at 5000 K, held it at 3200 K for 4.5 ps, cooled it to 1400 K in 9 ps and then to 100 K, and relaxed it. r²SCAN at 500 eV (PAW, Γ point, dipole correction) then relaxed it for up to 12 steps, towards 0.12 eV/Å. Atoms tagged 0 stayed where the potentials put them, and those tagged 2 moved as one body. The undoped stacks' and crystalline oxides' values were calculated beforehand in the DFT code, with the same PAW files. A threshold shift is the vacuum step of a blank, which is the same stack with a layer of HfO₂, less this stack's. In trials with P alone, no chain of bonds joined the silica to the hafnia in 3 of 16 cells. The shift of such a cell is that of two separate faces with the oxide between them, and not of a bonded gate stack.", "check_against_measurements": "This method missed its check: for six elements, differences between mean shifts were 0.32 V off, where 0.25 was allowed and predicting no change gives 0.44. That supports a large change's direction, and not its size. The other quantities are unchecked. No measured shift was compared for Lu. No measured shift was compared for P.", "limits": "There is no silicon channel, gate metal or fixed charge, and the layer was put at the interface by hand. The potentials have no explicit long-range electrostatics. PET-MAD's energies favour large dipoles more than r²SCAN's do, so it probably exaggerates differences between layers. The slab's free faces can set its gap. The melt's height is fixed by an assumed volume for each oxide, which the added thickness mostly repeats.", "note": "This is one small glass. Its step scatters from glass to glass by 0.6 to 1.2 V, depending on the layer, so only the mean of many is a prediction. A state's shares are as the DFT code divides it among the atoms, and another division would give other shares.", "zero_of_the_shifts": "The blank only adds HfO₂ to HfO₂, which should shift nothing, yet its vacuum step lies 0.26 ± 0.05 V from that of the stack with no layer, for an unknown cause. So the zero of these shifts is unsure by about that much, and those from the blank were mostly more negative than the measured ones.", "threshold_shift_of_all_cells_V": {"mean": -0.301, "standard_error": 0.088, "cells": 125, "mean_from_the_stack_with_no_layer": -0.046}, "r2SCAN": {"vacuum_step_hafnia_less_silica_eV": -1.206, "slab_gap_eV": 3.889, "highest_filled_state_shares": {"O": 0.95, "Si": 0.0, "Hf": 0.04, "P": 0.0, "Lu": 0.01}, "lowest_empty_state_shares": {"O": 0.4, "Si": 0.0, "Hf": 0.6, "P": 0.0, "Lu": 0.0}, "threshold_shift_V": 0.199, "largest_force_left_eV_per_angstrom": 0.112, "dopants": {"Lu": {"effective_coordination_number": 4.96, "oxygen_bond_angstrom": 2.181, "share_of_its_oxygens_on_Si": 0.59, "share_of_its_oxygens_on_Hf": 0.37}, "P": {"effective_coordination_number": 3.96, "oxygen_bond_angstrom": 1.543, "share_of_its_oxygens_on_Si": 0.0, "share_of_its_oxygens_on_Hf": 0.38}}, "Si_O_Si_bridges": 41, "oxygens_on_one_Si": 14, "O_O_bonds": 0}, "structure_from_the_learned_potentials": {"cell_angstrom": [10.5, 10.5, 29.0], "elements": "O Si O Si O O O O O O Si O Si O O O O Si O Si O O O Si O O Si O O O O Si Si Si O O Si O Si O O O O O O O Si Si Si O Si O Si Si O Si O O O O Si O Si Si O O O O O O Si O O Hf O O Hf Hf Hf Hf O Hf O O Hf O Hf Hf Hf Hf O Hf O O O Hf O O Hf Hf O O O O O O O O O O O Hf Hf O O O O O Hf O Hf Hf O Hf Hf O O O Hf O O O O O O O Hf O O O O O O O O O P O Lu O Lu Lu Lu O O Lu O O O O Lu P O O O O", "tags": "0111001110100100101001000110011000001110001100011101000001111011111110112112122221121222211112211221122221221212112122212112111222211211111212111111111111111111111111", "positions_angstrom": [[3.092, 1.121, 7.535], [8.934, 7.878, 11.46], [5.521, 6.066, 9.472], [4.459, 8.572, 12.533], [2.183, 6.984, 5.744], [3.866, 6.94, 7.785], [1.591, 2.334, 9.388], [9.982, 7.782, 10.217], [2.285, 3.902, 11.415], [9.058, 6.115, 8.453], [2.244, 10.218, 11.233], [5.565, 9.463, 7.377], [1.804, 0.98, 8.501], [0.483, 5.372, 10.17], [3.583, 2.873, 5.721], [0.832, 9.074, 6.382], [8.326, 0.993, 9.827], [8.568, 6.41, 6.943], [2.042, 10.271, 9.593], [7.041, 9.083, 7.938], [3.903, 4.361, 8.018], [9.491, 7.41, 12.902], [1.005, 6.893, 8.056], [4.42, 4.039, 6.504], [9.868, 6.897, 6.053], [5.15, 7.657, 11.42], [5.545, 9.333, 15.169], [9.535, 0.22, 5.374], [8.294, 2.97, 8.004], [8.42, 1.435, 12.425], [3.796, 9.807, 11.632], [8.001, 0.454, 5.907], [0.483, 0.132, 6.109], [3.167, 1.306, 5.93], [6.786, 10.088, 5.169], [8.024, 4.979, 6.32], [1.814, 5.439, 11.139], [7.624, 6.948, 11.131], [9.063, 2.959, 12.022], [7.524, 7.674, 7.185], [7.779, 2.079, 5.728], [0.487, 0.898, 7.556], [6.773, 8.616, 9.467], [8.984, 4.032, 13.177], [7.997, 10.326, 7.436], [5.934, 3.531, 6.711], [3.774, 6.914, 6.14], [7.686, 2.498, 9.46], [1.527, 2.563, 10.995], [1.201, 9.433, 12.093], [7.532, 3.424, 6.652], [1.551, 6.24, 12.461], [3.947, 5.738, 8.891], [5.308, 9.598, 5.78], [4.627, 8.132, 5.428], [0.841, 7.464, 6.532], [4.285, 0.281, 5.362], [5.634, 9.058, 13.565], [4.815, 8.18, 16.05], [2.471, 1.344, 11.569], [7.876, 0.364, 11.233], [4.343, 5.45, 5.676], [10.404, 6.544, 9.227], [6.242, 7.27, 10.307], [8.311, 3.426, 10.66], [2.209, 7.777, 15.978], [0.077, 2.499, 11.638], [2.978, 5.974, 10.125], [3.396, 7.856, 13.509], [1.712, 0.873, 5.298], [1.312, 6.446, 16.452], [6.33, 0.208, 11.489], [3.887, 3.157, 21.824], [5.519, 9.816, 19.781], [5.39, 1.676, 19.842], [9.088, 8.404, 23.779], [0.162, 0.543, 16.265], [10.385, 3.152, 23.407], [2.473, 8.405, 22.306], [5.137, 3.153, 23.408], [6.608, 10.153, 22.016], [3.073, 9.592, 16.739], [0.396, 2.716, 16.396], [9.137, 6.652, 21.821], [8.743, 10.242, 19.427], [9.087, 1.406, 23.778], [10.384, 6.652, 23.406], [10.386, 10.152, 23.408], [7.722, 1.403, 22.303], [0.585, 6.942, 19.905], [2.107, 8.223, 20.206], [0.501, 3.036, 19.844], [7.366, 6.836, 15.356], [9.137, 10.152, 21.821], [3.839, 8.406, 23.782], [2.444, 2.964, 16.454], [8.892, 1.56, 15.333], [3.838, 4.91, 23.783], [2.472, 4.906, 22.307], [6.152, 6.333, 19.64], [6.962, 10.005, 15.52], [1.029, 4.903, 23.829], [3.838, 1.406, 23.781], [9.088, 4.905, 23.779], [1.36, 6.655, 22.018], [2.401, 5.213, 16.226], [9.138, 3.153, 21.82], [6.281, 8.402, 23.827], [9.342, 3.368, 18.816], [6.61, 3.152, 22.018], [0.781, 6.563, 17.97], [5.136, 10.152, 23.408], [8.901, 2.914, 16.868], [7.432, 8.684, 20.202], [6.28, 1.403, 23.829], [5.023, 7.902, 19.55], [1.359, 3.153, 22.02], [1.359, 10.155, 22.019], [7.723, 4.903, 22.303], [10.2, 8.791, 19.646], [2.472, 1.404, 22.307], [7.065, 3.103, 19.639], [1.979, 3.256, 18.494], [7.722, 8.404, 22.304], [1.542, 10.115, 19.576], [2.178, 0.898, 16.066], [2.49, 1.468, 20.235], [3.887, 10.154, 21.823], [5.136, 6.652, 23.407], [6.608, 6.653, 22.016], [3.888, 6.656, 21.823], [7.62, 4.964, 20.258], [4.948, 2.693, 12.713], [1.03, 8.403, 23.831], [7.89, 1.389, 20.269], [7.053, 2.794, 17.707], [3.886, 2.843, 19.425], [5.202, 4.484, 19.51], [9.214, 0.683, 17.666], [1.03, 1.402, 23.831], [1.068, 4.966, 20.324], [6.28, 4.902, 23.829], [3.638, 10.014, 18.583], [4.148, 2.412, 17.467], [1.171, 9.791, 17.633], [10.321, 9.725, 14.812], [7.036, 5.875, 16.51], [8.17, 4.763, 16.225], [1.108, 7.956, 13.628], [6.093, 2.406, 9.617], [8.47, 10.438, 14.124], [4.864, 1.541, 11.069], [4.075, 6.313, 15.177], [4.496, 0.041, 15.581], [3.465, 3.128, 14.719], [5.916, 1.302, 16.706], [0.194, 6.397, 15.27], [5.923, 2.695, 15.005], [8.601, 9.484, 11.746], [6.666, 10.34, 18.333], [8.952, 5.807, 14.254], [4.884, 3.352, 14.095], [5.602, 5.392, 16.477], [0.052, 0.97, 19.856], [5.019, 4.871, 13.904], [7.262, 6.441, 17.934]]}, "structure_after_r2SCAN": {"cell_angstrom": [10.5, 10.5, 29.0], "elements": "O Si O Si O O O O O O Si O Si O O O O Si O Si O O O Si O O Si O O O O Si Si Si O O Si O Si O O O O O O O Si Si Si O Si O Si Si O Si O O O O Si O Si Si O O O O O O Si O O Hf O O Hf Hf Hf Hf O Hf O O Hf O Hf Hf Hf Hf O Hf O O O Hf O O Hf Hf O O O O O O O O O O O Hf Hf O O O O O Hf O Hf Hf O Hf Hf O O O Hf O O O O O O O Hf O O O O O O O O O P O Lu O Lu Lu Lu O O Lu O O O O Lu P O O O O", "tags": "0111001110100100101001000110011000001110001100011101000001111011111110112112122221121222211112211221122221221212112122212112111222211211111212111111111111111111111111", "positions_angstrom": [[3.092, 1.121, 7.535], [8.964, 7.893, 11.435], [5.556, 6.024, 9.417], [4.556, 8.557, 12.432], [2.183, 6.984, 5.744], [3.866, 6.94, 7.785], [1.616, 2.338, 9.378], [10.016, 7.778, 10.2], [2.254, 3.886, 11.432], [9.058, 6.115, 8.453], [2.293, 10.214, 11.207], [5.565, 9.463, 7.377], [1.804, 0.98, 8.501], [0.484, 5.339, 10.138], [3.583, 2.873, 5.721], [0.832, 9.074, 6.382], [8.339, 1.001, 9.798], [8.568, 6.41, 6.943], [2.064, 10.268, 9.574], [7.041, 9.083, 7.938], [3.903, 4.361, 8.018], [9.554, 7.53, 12.894], [1.005, 6.893, 8.056], [4.42, 4.039, 6.504], [9.868, 6.897, 6.053], [5.143, 7.618, 11.294], [5.844, 9.316, 14.973], [9.535, 0.22, 5.374], [8.294, 2.97, 8.004], [8.41, 1.409, 12.394], [3.835, 9.795, 11.596], [8.001, 0.454, 5.907], [0.483, 0.132, 6.109], [3.167, 1.306, 5.93], [6.786, 10.088, 5.169], [8.024, 4.979, 6.32], [1.802, 5.419, 11.118], [7.666, 6.939, 11.118], [9.097, 2.905, 11.992], [7.524, 7.674, 7.185], [7.779, 2.079, 5.728], [0.487, 0.898, 7.556], [6.811, 8.593, 9.454], [9.134, 3.996, 13.128], [7.997, 10.326, 7.436], [5.934, 3.531, 6.711], [3.774, 6.914, 6.14], [7.702, 2.502, 9.45], [1.54, 2.536, 10.986], [1.239, 9.441, 12.059], [7.532, 3.424, 6.652], [1.51, 6.228, 12.428], [3.947, 5.738, 8.891], [5.308, 9.598, 5.78], [4.627, 8.132, 5.428], [0.841, 7.464, 6.532], [4.285, 0.281, 5.362], [5.806, 8.984, 13.388], [5.109, 8.196, 15.894], [2.514, 1.338, 11.552], [7.852, 0.369, 11.189], [4.343, 5.45, 5.676], [10.408, 6.53, 9.218], [6.292, 7.221, 10.255], [8.333, 3.416, 10.655], [2.497, 7.795, 15.899], [0.087, 2.366, 11.596], [2.987, 5.952, 10.131], [3.526, 7.829, 13.43], [1.712, 0.873, 5.298], [1.6, 6.475, 16.357], [6.302, 0.212, 11.362], [4.33, 3.199, 21.636], [5.963, 9.865, 19.574], [5.798, 1.699, 19.646], [9.53, 8.445, 23.59], [0.557, 0.594, 16.106], [10.827, 3.194, 23.218], [2.916, 8.447, 22.117], [5.579, 3.195, 23.22], [7.051, 10.195, 21.828], [3.423, 9.618, 16.57], [0.748, 2.767, 16.223], [9.58, 6.694, 21.632], [9.181, 10.303, 19.244], [9.53, 1.447, 23.59], [10.827, 6.694, 23.218], [10.828, 10.194, 23.219], [8.164, 1.445, 22.114], [0.938, 7.002, 19.783], [2.508, 8.258, 20.027], [0.807, 3.118, 19.675], [7.625, 6.857, 15.225], [9.579, 10.194, 21.633], [4.281, 8.448, 23.593], [2.782, 3.02, 16.322], [9.275, 1.514, 15.145], [4.281, 4.951, 23.594], [2.915, 4.948, 22.118], [6.515, 6.341, 19.493], [7.278, 9.968, 15.273], [1.472, 4.945, 23.64], [4.281, 1.448, 23.593], [9.531, 4.946, 23.591], [1.802, 6.697, 21.829], [2.69, 5.248, 16.139], [9.581, 3.195, 21.632], [6.724, 8.444, 23.638], [9.678, 3.417, 18.611], [7.052, 3.194, 21.829], [1.057, 6.588, 17.862], [5.578, 10.194, 23.219], [9.246, 2.904, 16.662], [7.866, 8.772, 20.02], [6.723, 1.444, 23.641], [5.456, 7.944, 19.393], [1.802, 3.195, 21.831], [1.802, 10.197, 21.83], [8.165, 4.945, 22.115], [10.611, 8.859, 19.483], [2.914, 1.446, 22.118], [7.452, 3.132, 19.432], [2.34, 3.279, 18.366], [8.164, 8.445, 22.115], [1.976, 10.162, 19.417], [2.557, 0.964, 15.905], [2.967, 1.446, 20.061], [4.33, 10.196, 21.634], [5.578, 6.694, 23.218], [7.051, 6.694, 21.828], [4.331, 6.698, 21.634], [8.016, 4.998, 20.077], [5.169, 2.797, 12.557], [1.473, 8.445, 23.642], [8.293, 1.429, 20.084], [7.41, 2.77, 17.509], [4.276, 2.851, 19.24], [5.594, 4.494, 19.341], [9.619, 0.791, 17.51], [1.473, 1.444, 23.642], [1.4, 5.012, 20.179], [6.723, 4.944, 23.64], [4.05, 10.033, 18.383], [4.508, 2.435, 17.285], [1.554, 9.866, 17.484], [10.732, 9.69, 14.735], [7.336, 5.896, 16.384], [8.448, 4.776, 16.08], [1.295, 7.976, 13.621], [6.108, 2.43, 9.539], [8.876, 10.327, 13.969], [4.866, 1.584, 10.981], [4.37, 6.299, 15.076], [4.825, 0.05, 15.372], [3.82, 3.311, 14.612], [6.248, 1.32, 16.486], [0.46, 6.414, 15.196], [6.263, 2.735, 14.803], [8.61, 9.497, 11.663], [7.065, 10.376, 18.1], [9.218, 5.802, 14.147], [5.225, 3.452, 13.94], [5.895, 5.421, 16.404], [0.484, 1.039, 19.697], [5.438, 4.964, 13.759], [7.616, 6.475, 17.787]]}, "run_times": ["melt and quench of 2 cells with the learned potential PET-MAD, 64 runs (166 atoms): 4,031 to 7,036 s each on 4 vCPUs (AMD EPYC).", "r²SCAN relaxation, 126 runs (166 atoms): 109 to 1,159 s each on 16 vCPUs (AMD EPYC, Intel Xeon).", "HSE06 single point, 4 runs (166 atoms): 487 to 1,197 s each on 16 vCPUs (AMD EPYC, Intel Xeon)."]}